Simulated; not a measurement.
{"material": "amorphous Hf₀.₉Sr₀.₁O₁.₁₆N₀.₅ on GaN", "family": "amorphous insulators on GaN and silicon carbide", "design": {"channel": "GaN", "host": "Hf", "guest": "Sr", "share": 0.1, "nitrogen": 0.3}, "what": "one cell of amorphous Hf₀.₉Sr₀.₁O₁.₁₆N₀.₅", "formula": "Hf36Sr4N20O46", "method": "Quenched from the melt with the learned potential PET-MAD, which also gave the vibrations, and relaxed with its cell in r²SCAN (our DFT code). The gap with vibrations is from one snapshot, so its difference from the gap at rest is noisy. A gap is at Γ. It passes over one filled level for every 20 anions, and up to as many empty ones that are spread over fewer than ten atoms. The optical permittivity is from r²SCAN in VASP.", "check_against_measurements": {"summary": "Barriers for holes were compared with 18 photoemission values from three groups, mostly of simple oxides on GaN. A change of insulator within one group's values was 0.63 eV off, against 1.03 eV for predicting no change, but among the metal oxides alone it was hardly better than predicting no change. Barriers for electrons failed the same check (1.6 eV off, no better than no change), and oxynitrides, the interface's own dipole and the other properties are unchecked.", "properties": {"barrier for holes": {"bar": "missed, with an error in a change of 0.63 eV, where 0.5 was allowed and predicting no change gives 1.03", "least_change_taken_as_resolved": "0.65 eV"}}, "failed": {"barrier for electrons": "an error in a change of 1.63 eV, against a bar of 0.50 and 1.60 for predicting no change"}}, "known_limit": "Against 12 measured cases on GaN and SiC, ten of this method's conduction edges were within about 0.8 eV, as often high as low. MgO's was about 3 eV too low, and that of an oxide of Al and Ti 1.5 eV too high. So a change in the barrier for electrons between insulators was no better than predicting none.", "caveats": ["By our own rule, a cell is partly crystallised if its cations' strongest Bragg peak is over half a perfect crystal's. Glassy ones have 0.15 to 0.4 of it, and some lie between.", "The hybrid's gaps of these glasses can miss those of real films by about 2 eV either way. Silica's is 9.9 eV against a measured 8.9 (Afanas'ev and Stesmans, 2000), and MgO's barriers on GaN are 2.3 eV for holes and 0.1 for electrons, against a measured 1.2 and 2.8 (Supardan and colleagues, 2019)."], "quench_ps": 14.1, "partly_crystallised": false, "density_g_cm3": 8.789, "optical_permittivity_zz": 4.616, "gap_ev": {"r2scan": 3.184, "hse06": 3.999, "dielectric_dependent_pbe0": 4.478, "dielectric_dependent_pbe0_with_vibrations": 4.233}, "cations": {"Hf": {"anions_around": 5.972, "median_bond_angstrom": 2.125}, "Sr": {"anions_around": 6.0, "median_bond_angstrom": 2.629}}, "largest_force_left_ev_angstrom": 0.02, "structure_from_learned_potential": {"lattice_angstrom": [[11.4, 0.0, 0.0], [0.0, 11.4, 0.0], [0.0, 0.0, 11.4]], "sites_fractional": [["Hf", 0.0491, 0.5571, 0.4493], ["Hf", 0.0828, 0.5241, 0.1586], ["Hf", 0.1811, 0.1266, 0.1573], ["Sr", 0.339, 0.6064, 0.4352], ["N", 0.5733, 0.5479, 0.4873], ["Hf", 0.3853, 0.5105, 0.8783], ["Sr", 0.5001, 0.1766, 0.7935], ["Hf", 0.9978, 0.073, 0.4229], ["N", 0.25, 0.5222, 0.2215], ["O", 0.7528, 0.3732, 0.5173], ["O", 0.0301, 0.6555, 0.2855], ["Sr", 0.0619, 0.5609, 0.7646], ["N", 0.6602, 0.5927, 0.9882], ["Hf", 0.5478, 0.6505, 0.669], ["N", 0.8235, 0.651, 0.4178], ["O", 0.0186, 0.8602, 0.1293], ["O", 0.1893, 0.4568, 0.4678], ["O", 0.4963, 0.7705, 0.5424], ["N", 0.2827, 0.2492, 0.2358], ["Hf", 0.4207, 0.8441, 0.9213], ["O", 0.8429, 0.1591, 0.3593], ["Hf", 0.6514, 0.3576, 0.126], ["N", 0.5591, 0.8038, 0.7897], ["N", 0.9379, 0.9, 0.3514], ["O", 0.7997, 0.9812, 0.0396], ["Hf", 0.607, 0.0231, 0.113], ["Hf", 0.8488, 0.8188, 0.4913], ["Hf", 0.8157, 0.5782, 0.2533], ["O", 0.868, 0.5201, 0.8681], ["Hf", 0.9279, 0.9929, 0.7366], ["Hf", 0.621, 0.7086, 0.4165], ["N", 0.7762, 0.7308, 0.1577], ["N", 0.9551, 0.5078, 0.5876], ["N", 0.1011, 0.192, 0.5125], ["N", 0.9187, 0.2284, 0.0766], ["O", 0.0279, 0.3352, 0.8282], ["Hf", 0.141, 0.8393, 0.6235], ["O", 0.127, 0.6602, 0.0436], ["O", 0.6379, 0.0568, 0.9204], ["Hf", 0.064, 0.821, 0.9484], ["Hf", 0.1934, 0.3031, 0.8877], ["O", 0.0359, 0.9815, 0.8835], ["N", 0.7438, 0.3283, 0.9525], ["O", 0.2648, 0.7569, 0.2807], ["Hf", 0.299, 0.668, 0.1089], ["Hf", 0.7833, 0.5404, 0.5645], ["O", 0.1064, 0.3923, 0.0384], ["Hf", 0.6253, 0.3931, 0.3935], ["O", 0.097, 0.0236, 0.6791], ["N", 0.0614, 0.1707, 0.2803], ["Hf", 0.7947, 0.1533, 0.9674], ["O", 0.4058, 0.5762, 0.7139], ["O", 0.6672, 0.1876, 0.1168], ["O", 0.5137, 0.7801, 0.2944], ["O", 0.3416, 0.3534, 0.985], ["Hf", 0.9119, 0.2753, 0.2455], ["Hf", 0.6808, 0.4667, 0.8661], ["O", 0.235, 0.4569, 0.8145], ["O", 0.1432, 0.6983, 0.5127], ["O", 0.2338, 0.8839, 0.9496], ["N", 0.9061, 0.5153, 0.1032], ["O", 0.635, 0.5874, 0.2652], ["O", 0.3705, 0.0171, 0.4162], ["Hf", 0.7105, 0.8803, 0.8895], ["O", 0.869, 0.0686, 0.5598], ["Hf", 0.363, 0.4036, 0.1529], ["Hf", 0.2452, 0.0813, 0.5487], ["N", 0.5106, 0.3477, 0.2445], ["O", 0.9606, 0.8467, 0.6217], ["O", 0.2644, 0.1875, 0.7611], ["O", 0.3256, 0.229, 0.468], ["O", 0.5916, 0.2099, 0.4121], ["Hf", 0.4322, 0.1797, 0.3253], ["O", 0.6806, 0.5358, 0.7085], ["Hf", 0.6068, 0.9001, 0.6297], ["Hf", 0.3808, 0.9069, 0.2752], ["O", 0.1424, 0.9523, 0.4587], ["Hf", 0.7095, 0.0791, 0.456], ["N", 0.7587, 0.3922, 0.263], ["Hf", 0.1739, 0.2975, 0.3869], ["O", 0.3963, 0.0084, 0.8681], ["N", 0.4537, 0.0506, 0.195], ["O", 0.5981, 0.0708, 0.6059], ["Hf", 0.8444, 0.8914, 0.1874], ["O", 0.7561, 0.9318, 0.7275], ["O", 0.2118, 0.9664, 0.2206], ["Hf", 0.8317, 0.6458, 0.9955], ["O", 0.5214, 0.4001, 0.8428], ["O", 0.0199, 0.4145, 0.3116], ["O", 0.288, 0.94, 0.6625], ["N", 0.6919, 0.9, 0.4647], ["Sr", 0.9312, 0.2814, 0.6384], ["O", 0.5899, 0.8537, 0.0261], ["N", 0.4453, 0.5588, 0.0894], ["Hf", 0.2177, 0.0266, 0.8346], ["O", 0.7154, 0.7239, 0.596], ["O", 0.117, 0.7656, 0.7802], ["Hf", 0.5742, 0.6883, 0.1265], ["O", 0.8639, 0.1409, 0.8053], ["O", 0.4057, 0.8088, 0.1045], ["N", 0.8761, 0.793, 0.9048], ["Hf", 0.0982, 0.832, 0.2866], ["O", 0.7058, 0.987, 0.2512], ["O", 0.3444, 0.6806, 0.923], ["Hf", 0.9326, 0.3807, 0.9745], ["O", 0.188, 0.1424, 0.9797]]}, "structure_after_r2scan": {"lattice_angstrom": [[11.618, 0.264, 0.03], [0.264, 11.284, -0.534], [0.03, -0.534, 11.26]], "sites_fractional": [["Hf", 0.0401, 0.5639, 0.4411], ["Hf", 0.0882, 0.532, 0.148], ["Hf", 0.1733, 0.1237, 0.1558], ["Sr", 0.3357, 0.5992, 0.4174], ["N", 0.5869, 0.5532, 0.4813], ["Hf", 0.3986, 0.495, 0.8668], ["Sr", 0.4929, 0.1674, 0.8043], ["Hf", 0.9931, 0.0787, 0.4277], ["N", 0.2545, 0.5226, 0.2064], ["O", 0.7607, 0.3754, 0.5243], ["O", 0.0407, 0.6674, 0.2803], ["Sr", 0.0713, 0.5505, 0.7681], ["N", 0.6585, 0.6166, 0.9604], ["Hf", 0.5512, 0.6508, 0.664], ["N", 0.8388, 0.6434, 0.413], ["O", 0.02, 0.8692, 0.1298], ["O", 0.183, 0.4609, 0.4521], ["O", 0.5061, 0.7774, 0.5439], ["N", 0.2764, 0.2449, 0.239], ["Hf", 0.4252, 0.8416, 0.9238], ["O", 0.8412, 0.166, 0.3683], ["Hf", 0.6231, 0.3928, 0.1371], ["N", 0.563, 0.8106, 0.7899], ["N", 0.9328, 0.9044, 0.3508], ["O", 0.7914, 0.9896, 0.0484], ["Hf", 0.607, 0.0353, 0.124], ["Hf", 0.8554, 0.8184, 0.4832], ["Hf", 0.8214, 0.5651, 0.2452], ["O", 0.8629, 0.4919, 0.8562], ["Hf", 0.9226, 0.0123, 0.7386], ["Hf", 0.6222, 0.7122, 0.411], ["N", 0.7732, 0.7304, 0.1591], ["N", 0.9605, 0.5167, 0.5863], ["N", 0.0952, 0.1956, 0.5266], ["N", 0.915, 0.2252, 0.0793], ["O", 0.0402, 0.3288, 0.8213], ["Hf", 0.1325, 0.8363, 0.6209], ["O", 0.1387, 0.6553, 0.0364], ["O", 0.6352, 0.0555, 0.9251], ["Hf", 0.0598, 0.822, 0.9455], ["Hf", 0.2008, 0.296, 0.8814], ["O", 0.0275, 0.9784, 0.8841], ["N", 0.7344, 0.3501, 0.9835], ["O", 0.2703, 0.7583, 0.275], ["Hf", 0.3096, 0.6581, 0.1006], ["Hf", 0.7914, 0.5502, 0.5649], ["O", 0.1092, 0.3791, 0.0349], ["Hf", 0.6316, 0.3825, 0.4063], ["O", 0.0902, 0.0298, 0.6854], ["N", 0.0579, 0.1735, 0.2885], ["Hf", 0.7723, 0.1686, 0.982], ["O", 0.4225, 0.5657, 0.7089], ["O", 0.639, 0.2069, 0.117], ["O", 0.5153, 0.7802, 0.295], ["O", 0.3559, 0.33, 0.9702], ["Hf", 0.9055, 0.2759, 0.2522], ["Hf", 0.6832, 0.4616, 0.8585], ["O", 0.2466, 0.4447, 0.8116], ["O", 0.1457, 0.6995, 0.4976], ["O", 0.2319, 0.8781, 0.9471], ["N", 0.9165, 0.52, 0.0889], ["O", 0.6397, 0.5807, 0.2368], ["O", 0.3629, 0.015, 0.4313], ["Hf", 0.7115, 0.8773, 0.8949], ["O", 0.8655, 0.0762, 0.5663], ["Hf", 0.3573, 0.384, 0.1493], ["Hf", 0.2374, 0.0846, 0.5675], ["N", 0.4935, 0.354, 0.2678], ["O", 0.9568, 0.8539, 0.6217], ["O", 0.2688, 0.1674, 0.7468], ["O", 0.3152, 0.2315, 0.4814], ["O", 0.5867, 0.2062, 0.4226], ["Hf", 0.4273, 0.1878, 0.3382], ["O", 0.6852, 0.5426, 0.7075], ["Hf", 0.6188, 0.9008, 0.6339], ["Hf", 0.3795, 0.9096, 0.2802], ["O", 0.1338, 0.9492, 0.4552], ["Hf", 0.7095, 0.0751, 0.4523], ["N", 0.7507, 0.3932, 0.2664], ["Hf", 0.1718, 0.2893, 0.4012], ["O", 0.3895, 0.0036, 0.8789], ["N", 0.4557, 0.0481, 0.2104], ["O", 0.6043, 0.0712, 0.6106], ["Hf", 0.8461, 0.8916, 0.1834], ["O", 0.7632, 0.9363, 0.7423], ["O", 0.2151, 0.9685, 0.2183], ["Hf", 0.8303, 0.6415, 0.989], ["O", 0.5352, 0.3835, 0.8209], ["O", 0.9941, 0.4359, 0.2979], ["O", 0.276, 0.9263, 0.6641], ["N", 0.6964, 0.8924, 0.4615], ["Sr", 0.9212, 0.2938, 0.6458], ["O", 0.5872, 0.8645, 0.0306], ["N", 0.4605, 0.5314, 0.0794], ["Hf", 0.2157, 0.0121, 0.8378], ["O", 0.7228, 0.7293, 0.5976], ["O", 0.1146, 0.7583, 0.7714], ["Hf", 0.5788, 0.6944, 0.1166], ["O", 0.8546, 0.1669, 0.8206], ["O", 0.4126, 0.7986, 0.1038], ["N", 0.8814, 0.7838, 0.9161], ["Hf", 0.1041, 0.8384, 0.2877], ["O", 0.7073, 0.0012, 0.2628], ["O", 0.3588, 0.6705, 0.9203], ["Hf", 0.9353, 0.3657, 0.9704], ["O", 0.1861, 0.1436, 0.9756]]}, "run_times": ["r²SCAN and HSE06 on the channel's crystal in our DFT code (4 atoms): 11 s on 16 vCPUs (Intel Xeon).", "melt, quench and vibrations of the glass with PET-MAD, 6 runs (106 atoms): 1,792 to 1,857 s each on 4 vCPUs (AMD EPYC).", "r²SCAN relaxation of the glass in our DFT code, 6 runs (106 atoms): 290 to 1,511 s each on 16 vCPUs (AMD EPYC, Intel Xeon).", "levels of the glass in our DFT code, once with HSE06 and twice with dielectric-dependent PBE0, 6 runs (106 atoms): 630 to 1,438 s each on 16 vCPUs (AMD EPYC, Intel Xeon).", "melt and quench of the insulator on the channel with PET-MAD, 10 runs (282 atoms): 533 to 1,415 s each on 16 vCPUs (AMD EPYC, Intel Xeon).", "r²SCAN relaxation of the stack in our DFT code, 10 runs (372 atoms): 473 to 974 s each on 16 vCPUs (AMD EPYC, Intel Xeon)."]}